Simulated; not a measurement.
{"material": "amorphous Si₀.₆Hf₀.₄O₂ on monolayer WS₂", "family": "amorphous insulators on monolayer channels", "design": {"channel": "WS2", "host": "Si", "guest": "Hf", "share": 0.4, "nitrogen": 0}, "what": "one periodic stack of amorphous Si₀.₆Hf₀.₄O₂ and monolayer WS₂, with two interfaces", "formula": "Hf16W12H8O84S24Si24", "method": "A stack is periodic, with one perfect trigonal prismatic sheet of 12 formula units between the two faces of a film of the insulator. The film was melted and quenched alone by the learned potential PET-MAD, with every mass set to 25 u, and four hydrogens on each face, which extra anions balance (two H₂O in an oxide). Restraints kept it within 21 Å, the anions apart, and each hydrogen on an anion near its face. That potential, with D3's dispersion, laid the sheet on the film and set the stack's height. Then r²SCAN+rVV10 relaxed its atoms for up to about eight steps at Γ, and r²SCAN at one other k-point lined up the sheet and the film's middle by the potentials at their atoms. The insulator's edges are medians over 6 cells of the glass alone, which PET-MAD quenched and r²SCAN relaxed. They are from PBE0 with 1/ε∞ of exact exchange, in one snapshot of PET-MAD's zero-point and 300 K vibrations. The sheet is cut from the 2H crystal, as r²SCAN+rVV10 relaxes that. Its edges are the free sheet's in HSE06, each moved as spin–orbit coupling moves r²SCAN's. The code is our DFT code, but for the crystal, the spin–orbit shifts and the glass's ε∞, which are VASP's.", "check_against_measurements": {"summary": "This method failed its check, against 20 barriers for holes by photoemission on MoS₂ and WS₂ of one or more layers. A change of insulator was 1.31 eV off (root mean square), where 0.5 was allowed and predicting no change gives 1.28. The values were 1.0 eV off, and the worst, one each of TiO₂ and ZnO, 2.5 eV. Three changes of channel on silica were 0.95 eV off, against 0.57. Six conduction edges by internal photoemission were from 0.4 eV too low to 1.4 eV too high. These figures are from before hydrogen was tethered to the anions in the melt. The channel's gap, which the barrier for electrons subtracts, is unchecked, as are the density, the permittivity and the bonds.", "properties": {}}, "caveats": ["The barriers rest on the dipoles of the film's faces, which the potential and the assumed amount of hydrogen set, and the standard errors leave that out. The potential feels no long-range field, and nothing keeps a film unpolarised. So a stack's barriers are for the film's middle, between faces whose own can differ by 2 eV. An insulator that is grown on a sheet may meet it quite differently, and its screening of the sheet's gap isn't included.", "A stack has a gap if r²SCAN gives it over 0.3 eV at its one k-point. The others are averaged in, and the mean is unsound if they are the majority.", "By our own rule, a cell is partly crystallised if its cations' strongest Bragg peak is over half a perfect crystal's. Glassy ones have 0.15 to 0.4 of it, and some lie between.", "The hybrid's gaps of these glasses can miss those of real films by about 2 eV either way. Silica's is 9.9 eV against a measured 8.9 (Afanas'ev and Stesmans, 2000).", "The quick quench leaves defects in some films, such as molecules of water, or silicon with under four anions."], "against_photoemission": "This very pair wasn't compared. In the check's SiO₂ on monolayer WS₂, the barrier for holes is 0.97 eV above one group's measured value. In the check's SiO₂ on multilayer WS₂, the insulator's conduction edge over the channel's valence edge is 0.59 eV above one group's measured value, and the barrier for holes is 0.85 eV above one group's measured value. This design may miss by another amount.", "this_stack": {"electron_barrier_ev": 1.994, "hole_barrier_ev": 3.896, "r2scan_gap_at_one_k_point_ev": 2.481}, "mean_of_all_stacks": {"electron_barrier_ev": 1.982, "hole_barrier_ev": 3.908, "percent_with_a_gap": 100.0}, "partly_crystallised": false, "strongest_bragg_peak_of_the_cations": 0.216, "closest_pair_across_without_hydrogen": {"atoms": "S–O", "angstrom": 2.93}, "hydrogens_on_no_anion": 0, "oxygens_with_two_or_more_hydrogens": 1, "silicons_with_under_four_anions": 1, "quench_ps": 13.8, "structure_from_learned_potential": {"lattice_angstrom": [[10.97, 0.0, 0.0], [-5.485, 9.5, 0.0], [0.0, 0.0, 26.913]], "sites_fractional": [["W", 0.1886, 0.6572, 0.0573], ["S", 0.8558, 0.3236, 0.9999], ["S", 0.8559, 0.3241, 0.1159], ["W", 0.3555, 0.9898, 0.0571], ["S", 0.0213, 0.6566, 0.9995], ["S", 0.0226, 0.6574, 0.1155], ["W", 0.1883, 0.1562, 0.0566], ["S", 0.8553, 0.8243, 0.9994], ["S", 0.8549, 0.8243, 0.1147], ["W", 0.3554, 0.4904, 0.0567], ["S", 0.0209, 0.1573, 0.9996], ["S", 0.0243, 0.1581, 0.1156], ["W", 0.5218, 0.8236, 0.0579], ["S", 0.1878, 0.4904, 0.9992], ["S", 0.1897, 0.491, 0.1153], ["W", 0.5234, 0.3234, 0.0559], ["S", 0.1881, 0.9886, 0.9988], ["S", 0.1887, 0.9908, 0.1149], ["W", 0.6879, 0.6568, 0.0572], ["S", 0.3547, 0.3234, 0.9981], ["S", 0.3577, 0.3227, 0.1129], ["W", 0.8553, 0.9913, 0.0577], ["S", 0.5218, 0.6578, 0.9993], ["S", 0.5206, 0.6553, 0.1154], ["W", 0.6886, 0.1569, 0.0578], ["S", 0.3555, 0.823, 0.9995], ["S", 0.3543, 0.8237, 0.1157], ["W", 0.8552, 0.4905, 0.0577], ["S", 0.5225, 0.1553, 0.9988], ["S", 0.5211, 0.1576, 0.1151], ["W", 0.0217, 0.823, 0.0572], ["S", 0.6906, 0.492, 0.9988], ["S", 0.6873, 0.4899, 0.1151], ["W", 0.0223, 0.3237, 0.0578], ["S", 0.6885, 0.9905, 0.9999], ["S", 0.6887, 0.9908, 0.1161], ["Hf", 0.2282, 0.1996, 0.3532], ["O", 0.8337, 0.402, 0.8007], ["O", 0.5214, 0.2454, 0.5063], ["Si", 0.727, 0.4611, 0.8039], ["O", 0.8835, 0.8023, 0.7509], ["Si", 0.142, 0.6729, 0.7103], ["O", 0.0666, 0.422, 0.376], ["O", 0.0021, 0.6615, 0.6834], ["O", 0.478, 0.5696, 0.8048], ["O", 0.5722, 0.4429, 0.5769], ["Si", 0.0764, 0.1245, 0.6458], ["O", 0.732, 0.9089, 0.4019], ["O", 0.9712, 0.1002, 0.6005], ["Hf", 0.7958, 0.6726, 0.2687], ["Si", 0.5166, 0.4953, 0.3419], ["Si", 0.8119, 0.1989, 0.4756], ["O", 0.1509, 0.1725, 0.8934], ["O", 0.6841, 0.0936, 0.71], ["O", 0.4377, 0.1295, 0.7198], ["O", 0.6154, 0.2495, 0.3794], ["O", 0.1474, 0.096, 0.2395], ["O", 0.2384, 0.8397, 0.2559], ["O", 0.2947, 0.4167, 0.7189], ["O", 0.4613, 0.8042, 0.4281], ["O", 0.2182, 0.3318, 0.4215], ["O", 0.6182, 0.8659, 0.3024], ["O", 0.2587, 0.0341, 0.8458], ["O", 0.2114, 0.7263, 0.3832], ["Si", 0.8408, 0.4988, 0.4679], ["O", 0.444, 0.3305, 0.3257], ["O", 0.7827, 0.3274, 0.4669], ["O", 0.4309, 0.5414, 0.6291], ["Si", 0.5253, 0.737, 0.8066], ["O", 0.306, 0.2433, 0.7797], ["Hf", 0.4117, 0.1256, 0.7979], ["O", 0.9814, 0.7102, 0.3085], ["Si", 0.34, 0.4007, 0.6624], ["O", 0.2013, 0.8192, 0.5992], ["Si", 0.5018, 0.2357, 0.6707], ["O", 0.246, 0.8424, 0.7215], ["O", 0.9572, 0.7733, 0.2163], ["Hf", 0.8315, 0.6587, 0.7016], ["O", 0.6816, 0.5496, 0.3294], ["O", 0.016, 0.254, 0.2387], ["O", 0.8942, 0.8819, 0.2948], ["O", 0.4668, 0.3651, 0.6822], ["O", 0.018, 0.1431, 0.3519], ["O", 0.0344, 0.052, 0.809], ["Hf", 0.8101, 0.9783, 0.3353], ["Si", 0.6119, 0.829, 0.5515], ["O", 0.5623, 0.3332, 0.8127], ["Si", 0.5879, 0.5807, 0.6052], ["O", 0.8014, 0.1434, 0.3143], ["O", 0.0227, 0.1507, 0.6993], ["O", 0.6579, 0.0691, 0.4545], ["Si", 0.533, 0.7191, 0.2751], ["O", 0.6899, 0.5047, 0.7482], ["O", 0.7193, 0.4671, 0.2445], ["O", 0.2081, 0.3192, 0.299], ["O", 0.4504, 0.7763, 0.558], ["Hf", 0.2974, 0.7105, 0.6074], ["O", 0.9662, 0.5675, 0.5082], ["Hf", 0.266, 0.9532, 0.6513], ["O", 0.8723, 0.4097, 0.3167], ["O", 0.4331, 0.4247, 0.4943], ["Si", 0.9644, 0.4163, 0.7668], ["Hf", 0.1008, 0.9144, 0.2747], ["O", 0.9406, 0.2146, 0.4419], ["O", 0.1109, 0.0005, 0.6541], ["O", 0.6671, 0.8643, 0.4951], ["O", 0.6988, 0.6336, 0.6502], ["O", 0.175, 0.728, 0.9011], ["O", 0.0328, 0.3298, 0.7904], ["O", 0.4867, 0.5047, 0.4009], ["Si", 0.2558, 0.7082, 0.2651], ["Si", 0.3113, 0.8052, 0.4301], ["O", 0.1636, 0.5628, 0.5621], ["O", 0.0823, 0.5813, 0.7617], ["O", 0.7067, 0.5093, 0.4881], ["O", 0.4606, 0.5882, 0.3143], ["O", 0.3611, 0.9704, 0.4316], ["O", 0.7012, 0.962, 0.588], ["O", 0.4775, 0.9954, 0.7953], ["Si", 0.0839, 0.3592, 0.4275], ["O", 0.2838, 0.3579, 0.2045], ["O", 0.5808, 0.1713, 0.2672], ["O", 0.5219, 0.7837, 0.7495], ["O", 0.1408, 0.5695, 0.2901], ["O", 0.6704, 0.308, 0.6695], ["Hf", 0.8526, 0.8043, 0.8226], ["Hf", 0.9902, 0.3023, 0.3091], ["O", 0.7823, 0.5998, 0.8368], ["Si", 0.123, 0.5864, 0.5077], ["Hf", 0.0199, 0.591, 0.3546], ["O", 0.8981, 0.562, 0.4137], ["O", 0.9959, 0.8831, 0.8772], ["O", 0.2192, 0.2747, 0.6321], ["Si", 0.5614, 0.4041, 0.5179], ["O", 0.2189, 0.616, 0.6744], ["O", 0.8458, 0.1815, 0.5321], ["O", 0.3679, 0.2317, 0.42], ["Hf", 0.6597, 0.3294, 0.3123], ["Si", 0.1164, 0.0375, 0.8591], ["O", 0.6352, 0.6896, 0.2401], ["O", 0.6853, 0.8195, 0.8284], ["O", 0.3958, 0.7129, 0.2455], ["Si", 0.1618, 0.2505, 0.2425], ["Si", 0.6243, 0.9016, 0.4427], ["O", 0.1226, 0.4659, 0.4723], ["Hf", 0.4645, 0.4288, 0.7602], ["Si", 0.7709, 0.2381, 0.68], ["Hf", 0.1113, 0.2203, 0.7627], ["O", 0.4173, 0.7572, 0.8422], ["Si", 0.8364, 0.1166, 0.5868], ["Hf", 0.4928, 0.9349, 0.7236], ["O", 0.9018, 0.3558, 0.7122], ["O", 0.4292, 0.8978, 0.6534], ["O", 0.2313, 0.735, 0.4819], ["Hf", 0.5112, 0.1622, 0.439], ["Si", 0.3826, 0.3807, 0.438], ["O", 0.6428, 0.7042, 0.5661], ["O", 0.4108, 0.1433, 0.6255], ["O", 0.1971, 0.0187, 0.3353], ["O", 0.8261, 0.2198, 0.6269], ["H", 0.9389, 0.8116, 0.1867], ["H", 0.6, 0.0953, 0.2716], ["H", 0.7304, 0.4306, 0.2135], ["H", 0.3263, 0.4559, 0.2129], ["H", 0.1331, 0.7756, 0.8844], ["H", 0.4266, 0.8487, 0.8343], ["H", 0.2411, 0.7249, 0.8782], ["H", 0.2172, 0.1985, 0.9203]]}, "structure_after_r2scan": {"lattice_angstrom": [[10.97, 0.0, 0.0], [-5.485, 9.5, 0.0], [0.0, 0.0, 26.913]], "sites_fractional": [["W", 0.1607, 0.5953, 0.0481], ["S", 0.8279, 0.2622, 0.9902], ["S", 0.8277, 0.262, 0.1068], ["W", 0.3278, 0.9287, 0.0482], ["S", 0.9939, 0.595, 0.9898], ["S", 0.9946, 0.5955, 0.1068], ["W", 0.1603, 0.0946, 0.048], ["S", 0.8267, 0.7616, 0.9902], ["S", 0.8275, 0.7621, 0.1063], ["W", 0.3274, 0.4287, 0.0484], ["S", 0.9929, 0.0948, 0.9903], ["S", 0.9949, 0.0955, 0.1069], ["W", 0.4943, 0.7619, 0.0485], ["S", 0.1606, 0.4285, 0.9899], ["S", 0.161, 0.4292, 0.1067], ["W", 0.4948, 0.2614, 0.048], ["S", 0.161, 0.9281, 0.9898], ["S", 0.1609, 0.9286, 0.1065], ["W", 0.6602, 0.5948, 0.0485], ["S", 0.328, 0.2622, 0.9901], ["S", 0.3278, 0.2605, 0.1058], ["W", 0.8273, 0.929, 0.0485], ["S", 0.4943, 0.5954, 0.9901], ["S", 0.4935, 0.5947, 0.1069], ["W", 0.661, 0.0952, 0.0484], ["S", 0.328, 0.762, 0.99], ["S", 0.3272, 0.7618, 0.1067], ["W", 0.828, 0.429, 0.0484], ["S", 0.4947, 0.0947, 0.9897], ["S", 0.4943, 0.0953, 0.1066], ["W", 0.9943, 0.7616, 0.0481], ["S", 0.6617, 0.4292, 0.99], ["S", 0.6605, 0.4279, 0.1067], ["W", 0.9944, 0.2621, 0.0486], ["S", 0.6608, 0.9284, 0.9901], ["S", 0.6607, 0.9287, 0.107], ["Hf", 0.2367, 0.2219, 0.3546], ["O", 0.8442, 0.4165, 0.8051], ["O", 0.5285, 0.262, 0.5093], ["Si", 0.7373, 0.4754, 0.8082], ["O", 0.8857, 0.8104, 0.7545], ["Si", 0.1504, 0.6846, 0.714], ["O", 0.0729, 0.4409, 0.3772], ["O", 0.0089, 0.6721, 0.6881], ["O", 0.4866, 0.5815, 0.8078], ["O", 0.5783, 0.4588, 0.5801], ["Si", 0.0869, 0.1419, 0.6483], ["O", 0.7434, 0.9401, 0.4039], ["O", 0.9819, 0.1191, 0.6031], ["Hf", 0.8004, 0.6913, 0.2711], ["Si", 0.5271, 0.5181, 0.3464], ["Si", 0.8198, 0.2195, 0.4787], ["O", 0.1596, 0.2074, 0.8852], ["O", 0.691, 0.1063, 0.7139], ["O", 0.4449, 0.1434, 0.724], ["O", 0.6245, 0.2687, 0.3829], ["O", 0.1481, 0.1106, 0.2393], ["O", 0.2407, 0.8559, 0.2593], ["O", 0.3051, 0.4311, 0.7226], ["O", 0.47, 0.8254, 0.4296], ["O", 0.2251, 0.3528, 0.4242], ["O", 0.6265, 0.8866, 0.3066], ["O", 0.2657, 0.0499, 0.8512], ["O", 0.2173, 0.7434, 0.385], ["Si", 0.8481, 0.5194, 0.4714], ["O", 0.4559, 0.3538, 0.3293], ["O", 0.7918, 0.3488, 0.4713], ["O", 0.44, 0.5583, 0.6328], ["Si", 0.5336, 0.7489, 0.8104], ["O", 0.3157, 0.2564, 0.7829], ["Hf", 0.4197, 0.1398, 0.8033], ["O", 0.9855, 0.7293, 0.3113], ["Si", 0.3503, 0.4169, 0.666], ["O", 0.2088, 0.8338, 0.6033], ["Si", 0.5103, 0.2491, 0.6749], ["O", 0.253, 0.8549, 0.7252], ["O", 0.9602, 0.7877, 0.2181], ["Hf", 0.8384, 0.6705, 0.705], ["O", 0.692, 0.5741, 0.3337], ["O", 0.0366, 0.2861, 0.2373], ["O", 0.9003, 0.9016, 0.297], ["O", 0.4766, 0.3799, 0.6855], ["O", 0.0286, 0.1703, 0.3528], ["O", 0.0445, 0.0588, 0.8071], ["Hf", 0.8209, 0.0036, 0.3362], ["Si", 0.6212, 0.8462, 0.5535], ["O", 0.5725, 0.3464, 0.817], ["Si", 0.5965, 0.5976, 0.6082], ["O", 0.8153, 0.1657, 0.31], ["O", 0.0345, 0.1688, 0.702], ["O", 0.6638, 0.089, 0.4592], ["Si", 0.5384, 0.739, 0.2799], ["O", 0.6997, 0.5152, 0.7517], ["O", 0.72, 0.4847, 0.2477], ["O", 0.2229, 0.3377, 0.2982], ["O", 0.4601, 0.7946, 0.5616], ["Hf", 0.3058, 0.7258, 0.6103], ["O", 0.9748, 0.5912, 0.5113], ["Hf", 0.2741, 0.9675, 0.6553], ["O", 0.8769, 0.4287, 0.3197], ["O", 0.4374, 0.4397, 0.498], ["Si", 0.9743, 0.429, 0.7714], ["Hf", 0.1048, 0.9336, 0.2763], ["O", 0.946, 0.2338, 0.4439], ["O", 0.1201, 0.0169, 0.6566], ["O", 0.6725, 0.8789, 0.4967], ["O", 0.7051, 0.6472, 0.654], ["O", 0.1314, 0.7038, 0.877], ["O", 0.0405, 0.3399, 0.7947], ["O", 0.496, 0.523, 0.4056], ["Si", 0.2592, 0.7255, 0.2688], ["Si", 0.3188, 0.8243, 0.4313], ["O", 0.1732, 0.5826, 0.5637], ["O", 0.0953, 0.5922, 0.765], ["O", 0.7128, 0.5281, 0.4918], ["O", 0.468, 0.61, 0.3201], ["O", 0.3674, 0.9894, 0.4327], ["O", 0.712, 0.9799, 0.5895], ["O", 0.4829, 0.0079, 0.7994], ["Si", 0.0893, 0.3786, 0.4289], ["O", 0.3028, 0.3674, 0.2027], ["O", 0.5841, 0.1889, 0.2718], ["O", 0.5291, 0.7973, 0.7536], ["O", 0.1427, 0.5844, 0.2924], ["O", 0.6787, 0.3212, 0.6739], ["Hf", 0.8624, 0.8197, 0.8269], ["Hf", 0.0034, 0.3276, 0.3078], ["O", 0.7891, 0.6148, 0.8403], ["Si", 0.1306, 0.6071, 0.5095], ["Hf", 0.0228, 0.6092, 0.3571], ["O", 0.9036, 0.5808, 0.4169], ["O", 1.0, 0.912, 0.8824], ["O", 0.2312, 0.2912, 0.6351], ["Si", 0.567, 0.4202, 0.5209], ["O", 0.2273, 0.6297, 0.6771], ["O", 0.8567, 0.2027, 0.5351], ["O", 0.3739, 0.2495, 0.4229], ["Hf", 0.6649, 0.3491, 0.3155], ["Si", 0.1235, 0.0587, 0.8603], ["O", 0.6374, 0.7062, 0.2445], ["O", 0.6936, 0.8322, 0.8319], ["O", 0.4012, 0.7332, 0.2512], ["Si", 0.1761, 0.2709, 0.2413], ["Si", 0.6326, 0.9236, 0.4448], ["O", 0.1248, 0.4847, 0.474], ["Hf", 0.4756, 0.4412, 0.7639], ["Si", 0.7797, 0.2514, 0.6842], ["Hf", 0.1224, 0.2355, 0.7656], ["O", 0.425, 0.7664, 0.8466], ["Si", 0.8466, 0.1349, 0.5893], ["Hf", 0.4996, 0.9484, 0.7281], ["O", 0.9099, 0.368, 0.7168], ["O", 0.4361, 0.9114, 0.6576], ["O", 0.2411, 0.7549, 0.4837], ["Hf", 0.5169, 0.1802, 0.4414], ["Si", 0.3876, 0.3976, 0.4414], ["O", 0.6522, 0.7221, 0.5694], ["O", 0.4198, 0.1572, 0.6295], ["O", 0.2035, 0.0417, 0.336], ["O", 0.8349, 0.2342, 0.6309], ["H", 0.9442, 0.8216, 0.1871], ["H", 0.6117, 0.1182, 0.274], ["H", 0.7214, 0.4431, 0.2165], ["H", 0.3662, 0.4625, 0.2131], ["H", 0.1546, 0.7987, 0.8851], ["H", 0.4347, 0.8589, 0.8411], ["H", 0.2197, 0.711, 0.8673], ["H", 0.2276, 0.2463, 0.9119]]}, "definitions": "The barrier for holes is the channel's valence edge less the insulator's, and that for electrons is the insulator's conduction edge less the channel's. By our own rule, the glass's valence edge passes over one filled level for every 20 anions, which in oxides usually puts it 0.2 to 0.7 eV under the highest, and with nitrogen can put it further. Its conduction edge passes over up to as many empty levels that are spread over fewer than ten atoms.", "run_times": ["r²SCAN and HSE06 on the channel in our DFT code, 2 runs (3 to 12 atoms): 22 to 28 s each on 16 vCPUs (AMD EPYC, Intel Xeon).", "melt, quench and vibrations of the glass with PET-MAD, 6 runs (105 atoms): 2,410 to 2,754 s each on 4 vCPUs (AMD EPYC).", "r²SCAN relaxation of the glass in our DFT code, 6 runs (105 atoms): 123 to 707 s each on 16 vCPUs (AMD EPYC, Intel Xeon).", "levels of the glass in our DFT code, once with HSE06 and twice with dielectric-dependent PBE0, 6 runs (105 atoms): 325 to 522 s each on 16 vCPUs (AMD EPYC).", "melt and quench of the film with PET-MAD, 16 runs (132 atoms): 745 to 2,670 s each on 4 vCPUs (AMD EPYC, Intel Xeon).", "relaxation of the sheet on the film with PET-MAD and D3, 16 runs (168 atoms): 366 to 956 s each on 4 vCPUs (AMD EPYC, Intel Xeon).", "r²SCAN+rVV10 relaxation of the stack in our DFT code, 16 runs (168 atoms): 78 to 329 s each on 16 vCPUs (AMD EPYC, Intel Xeon)."]}